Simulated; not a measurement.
{"formula": "K4P2S6", "space_group": "P2_1/c", "property": "effective masses", "method": {"name": "r²SCAN+rVV10 without spin–orbit coupling or phonons, as the bare bands' conductivity masses, averaged over each edge's carriers at 300 K", "program": "Our DFT code and BoltzTraP2 26.3.1", "known_error": "We have no test on bands as narrow as its holes', whose masses depend strongly on the functional, and whose real carriers often hop as small polarons, while in our tests the electrons' masses of 12 semiconductors were 8% off HSE06's."}, "notes": ["A carrier's mass is the harmonic mean over directions.", "The distance to the next band is the least at one k-point, among the states within 0.1 eV of the edge.", "Coordinates of k are in the reciprocal axes of the conventional cell.", "The remaining notes are on the crystal's structure and ground state.", "The gap in r²SCAN+rVV10 is typically 20 to 30% too narrow, by our tests."], "structure": {"cell": {"a": 13.067, "b": 11.826, "c": 8.361, "beta": 91.32}, "sites": [["K", "4e", 0.0651, 0.1935, 0.3627], ["K", "4e", 0.2078, 0.6175, 0.7733], ["K", "4e", 0.3253, 0.57, 0.339], ["K", "4e", 0.4055, 0.236, 0.2266], ["P", "4e", 0.0709, 0.5032, 0.4245], ["P", "4e", 0.4279, 0.5329, 0.9377], ["S", "4e", 0.0319, 0.0515, 0.7038], ["S", "4e", 0.1094, 0.6699, 0.4295], ["S", "4e", 0.1781, 0.0962, 0.0362], ["S", "4e", 0.3126, 0.0719, 0.5015], ["S", "4e", 0.4079, 0.6928, 0.0204], ["S", "4e", 0.4536, 0.531, 0.6994]], "relaxed_in": "r²SCAN+rVV10", "starting_structure": "a calculated one from the Materials Project"}, "values": {"electron_mass_mₑ": 1.8, "electron_masses_by_direction_mₑ": {"at 3° from c": 0.97, "along b": 1.7, "at 3° from the normal to the bc plane": 12}, "electron_density_of_states_mass_mₑ": 3.0, "effective_density_of_conduction_states_at_300_K_per_cm3": 1.3e+20, "conduction_bottom_at": "near k = (0.01, 0, 0.31)", "distance_to_the_next_conduction_band_eV": 0.0, "hole_mass_mₑ": 5.7, "hole_masses_by_direction_mₑ": {"along c": 2.7, "along b": 8.4, "along a": 26}, "hole_density_of_states_mass_mₑ": 5.9, "effective_density_of_valence_states_at_300_K_per_cm3": 3.6e+20, "valence_top_at": "near k = (0.11, 0, −0.5)", "distance_to_the_next_valence_band_eV": 0.0}, "ground_state": {"method": "r²SCAN+rVV10", "program": "our DFT code", "energy_above_hull_meV_per_atom": 0, "magnetic_order": "none"}, "notes_on_the_results": {"notes": ["The remaining notes are on the crystal's structure and ground state.", "An estimate puts this formula's other structure higher. It rests on a stored DFT result in ABINIT's r²SCAN, shifted by a fit to the scale of our DFT code's r²SCAN+rVV10. Only the shift depends on a structure that a learned potential relaxed."]}, "run_times": {"this_property": ["Our DFT code, r²SCAN+rVV10 single point with band energies, 7 runs (48 atoms, 12 k-points): from 11 s (bands at 2 k-points) to 3.4 min (bands at 320 k-points) on 16 vCPUs (AMD EPYC), summing to 12 min.", "BoltzTraP2, band interpolation and Boltzmann transport (48 atoms, 18 bands, 510 irreducible k-points): 17 s on 4 vCPUs (AMD EPYC).", "Together these used 3.2 vCPU-hours."]}}